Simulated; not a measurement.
{"formula": "Sc4NiZn3", "space_group": "P4/mmm", "property": "relaxed structure and formation energy", "method": {"name": "r²SCAN", "program": "dft", "known_error": "On alloys and other crystals with few anions or none in our tests, it missed measured formation enthalpies by 0.05 eV per atom and volumes by 1.5% on average. Its competing phases and elements may have used any of our builds. Put on one zero, their energies agreed within 0.13 meV per atom in nine of ten, but about one magnetic run in fifty ended in another state."}, "notes": ["A learned potential took the relaxation's first steps, and DFT finished it. No distortion of lower symmetry was looked for, except any that an order of spins or orbitals brings, so the crystal may be unstable against one.", "The hull is built from a list of measured and predicted phases of these elements, in the same method. Most of those were relaxed by a learned potential and then loosely by DFT, which in a few left the potential's cell as it was.", "In our tests the cohesive energies of 22 transition metals missed by 0.4 eV per atom on average, and a compound carries its elements' errors in proportion.", "The states at the Fermi level are averaged over about 0.1 eV.", "A label such as Sc1 counts that element's sites, in the structure's order.", "The formation energy is relative to hcp Sc (ferromagnetic in r²SCAN, unlike the real metal; the moments lower that metal by about 40 meV per Sc atom), ferromagnetic fcc Ni and hcp Zn.", "Our list of phases has no other structure of this formula, so none was compared."], "structure": {"cell": {"a": 3.271, "c": 13.236}, "sites": [["Sc", "2g", 0, 0, 0.1143], ["Sc", "2g", 0, 0, 0.3713], ["Ni", "1c", 0.5, 0.5, 0], ["Zn", "1d", 0.5, 0.5, 0.5], ["Zn", "2h", 0.5, 0.5, 0.2436]], "relaxed_in": "r²SCAN", "before_relaxation": {"source": "a calculated one from the Alexandria database", "space_group": "P4/mmm", "cell": {"a": 3.3, "c": 13.288}, "sites": [["Sc", "2g", 0, 0, 0.1143], ["Sc", "2g", 0, 0, 0.371], ["Ni", "1c", 0.5, 0.5, 0], ["Zn", "1d", 0.5, 0.5, 0.5], ["Zn", "2h", 0.5, 0.5, 0.244]]}}, "values": {"formation_energy_eV_per_atom": -0.419, "energy_above_hull_meV_per_atom": 4, "cohesive_energy_eV_per_atom": 3.57, "band_gap_eV": 0.0, "states_at_fermi_level_per_eV_per_atom": 0.72, "unenhanced_sommerfeld_coefficient_mJ_per_K2_per_mol_of_atoms": 1.69, "density_g_per_cm3": 5.1, "volume_Å3_per_atom": 17.7, "magnetic_order": "none", "dimensions_of_bonding": 3, "is_polar": false, "nearest_neighbours_Å": {"Sc–Ni": 2.76, "Sc–Zn": 2.86}, "neighbours": {"Sc1": "4 Ni at 2.76 Å, 4 Zn at 2.88 Å and 6 Sc (1 at 3.03, 4 at 3.27 and 1 at 3.40 Å)", "Sc2": "8 Zn (4 at 2.86 and 4 at 2.87 Å) and 6 Sc (4 at 3.27, 1 at 3.40 and 1 at 3.41 Å)", "Ni": "8 Sc at 2.76 Å and 2 Zn at 3.22 Å", "Zn1": "8 Sc at 2.87 Å and 4 Zn at 3.27 Å", "Zn2": "8 Sc (4 at 2.86 and 4 at 2.88 Å), 1 Ni at 3.22 Å and 4 Zn at 3.27 Å"}, "shortest_distances_of_other_pairs_Å": {"Ni–Ni": 3.27}, "lowest_mixture_of_other_formulas": [{"formula": "ScZn", "space_group": "Pm-3m", "share_of_atoms": 0.5, "formation_energy_eV_per_atom": -0.407, "structure_is_from": "the Materials Project"}, {"formula": "Sc2NiZn", "space_group": "P4/mmm", "share_of_atoms": 0.5, "formation_energy_eV_per_atom": -0.438, "structure_is_from": "Alexandria"}], "energy_above_that_mixture_meV_per_atom": 4}, "notes_on_the_results": {"notes": ["The relaxed crystal is itself among the listed phases, one from Alexandria.", "No lower state came from starting with parallel or opposed spins."]}, "run_times": {"relaxation_and_ground_state": ["The learned potential PET-OMat, first guess at the structure, which DFT may not use (8 atoms): 10 s on 4 vCPUs (AMD EPYC).", "r²SCAN single point, 10 runs: from 9 s (8 atoms, 256 k-points, light settings) to 37 s (16 atoms, 128 k-points, spin-polarised, light settings) on 4 vCPUs (AMD EPYC), summing to 3.5 min.", "r²SCAN single point (16 atoms, 128 k-points, spin-polarised, light settings): 17 s on 16 vCPUs (AMD EPYC).", "r²SCAN relaxation (8 atoms, 256 k-points, 4 steps): 16 s on 4 vCPUs (AMD EPYC).", "r²SCAN single point with band energies (8 atoms, 288 k-points, bands at 169 k-points): 20 s on 4 vCPUs (AMD EPYC).", "Together these used 22 vCPU-minutes."]}}